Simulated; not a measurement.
{"formula": "CaTe", "space_group": "Fm-3m", "property": "the elastic constants, and the bulk, shear and Young's moduli", "method": {"name": "small strains, starting from the crystal as relaxed in revPBE", "program": "our DFT code", "run_in": "revPBE", "as_run": ["Our DFT code strained the relaxed crystal, in revPBE."], "in_general": "The cell is strained slightly along each independent direction, its atoms are relaxed, and the elastic constants are read from the stresses, in the ground state's own method and magnetic order. The moduli are Hill's means for a dense polycrystal at 0 K. They say how a perfect crystal gives at first, and nothing of when it yields or breaks. Our DFT code, VASP or ABINIT gives the forces and stresses, and our own scripts fit the constants to them. Outside our DFT code they also relax the atoms, and they correct VASP's stress for its cutoff."}, "notes": ["Our DFT code strained the relaxed crystal, in revPBE."], "structure": {"cell": {"a": 6.464}, "sites": [["Ca", "4a", 0, 0, 0], ["Te", "4b", 0.5, 0.5, 0.5]], "relaxed_in": "revPBE", "starting_structure": "a measured one from the Crystallography Open Database"}, "values": {"bulk_modulus_in_GPa": 34, "shear_modulus_in_GPa": 22, "Young's_modulus_in_GPa": 55}, "notes_on_the_results": {"notes": ["Elastic constants in GPa (atoms relaxed under strains of about 1%): C₁₁ = 74.1, C₁₂ = 14.3, C₄₄ = 18.1.", "A polycrystal, by Hill's mean: bulk modulus 34.3 GPa, shear modulus 22.1 GPa, Young's modulus 54.6 GPa, Poisson's ratio 0.23."]}, "run_times": {"this_calculation": ["Our DFT code, revPBE relaxation in a fixed cell for the elastic constants, 2 runs (2 atoms, 7×7×7 k-mesh, 1 step): 1 to 2 s each on 4 vCPUs (AMD EPYC)."]}}